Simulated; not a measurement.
{"formula": "MoNi14Cu", "space_group": "P4/mmm", "property": "plasma frequency and Fermi velocity", "method": {"name": "r²SCAN", "program": "The DFT code and BoltzTraP2 26.3.1", "known_error": "In our tests on 28 metals, its plasma frequencies missed the measured ones by 13% in the median and were mostly too high, most of all in the magnets Fe and FeSn, at 1.7 and 2.6 times the measured."}, "notes": ["BoltzTraP2 interpolated the bands from 280 irreducible k-points. The sums over the Fermi surface are at 300 K, without spin–orbit coupling. The plasma frequency is Drude's, unscreened. All electrons are taken to have one mean free path λ, which isn't calculated. Correlations that make electrons heavier are left out.", "These are the figures of the magnetic order that is given, and can change much with that order.", "The remaining notes are on the crystal's structure and ground state.", "r²SCAN can give a metal moments that are too large, or that the real one lacks, and can choose the wrong order."], "caution": "The crystal's structure or ground state is in some doubt; see the notes after the results.", "structure": {"cell": {"a": 4.975, "c": 7.012}, "sites": [["Mo", "1a", 0, 0, 0], ["Ni", "1b", 0, 0, 0.5], ["Ni", "1d", 0.5, 0.5, 0.5], ["Ni", "2e", 0, 0.5, 0.5], ["Ni", "2f", 0, 0.5, 0], ["Ni", "8r", 0.2508, 0.2508, 0.2546], ["Cu", "1c", 0.5, 0.5, 0]], "relaxed_in": "r²SCAN", "starting_structure": "a calculated one from the Alexandria database"}, "values": {"plasma_frequency_eV": 3.1, "rms_fermi_velocity_1e5_m_per_s": 1.89, "resistivity_times_mean_free_path_1e-16_ohm_m2": 13.0, "lowest_plasma_frequency_eV": 2.23, "highest_plasma_frequency_eV": 3.45, "resistivity_times_mean_free_path_along_best_axis_1e-16_ohm_m2": 11.5, "resistivity_times_mean_free_path_along_worst_axis_1e-16_ohm_m2": 17.4, "spin_polarisation_of_current_percent": 32}, "ground_state": {"method": "r²SCAN", "program": "dft", "energy_above_hull_meV_per_atom": 47, "magnetic_order": "ferromagnetic", "kind_of_order_is_decided_in_this_method": false}, "notes_on_the_results": {"notes": ["The plasma frequency is 3.45 eV in the ab plane and 2.23 along c, with a root mean square of 3.10.", "The resistivity times λ is 11.5 × 10⁻¹⁶ Ω m² in the ab plane and 17.4 along c, with a harmonic mean of 13.0.", "The mean plasma frequency is 2.52 eV for the majority spin and 1.80 eV for the minority spin, which add in squares. In these sums the two spins have 0.16 and 0.96 states per eV and atom, with root-mean-square velocities of 4.11 and 1.18 × 10⁵ m/s. With one relaxation time, the current's spin polarisation is 32%, in favour of the majority spin.", "The remaining notes are on the crystal's structure and ground state.", "The magnetic order is undecided, since the lowest states are too close to rank with confidence."]}, "run_times": {"this_property": ["r²SCAN single point with band energies, 8 runs (16 atoms, 1,200 k-points, spin-polarised): from 47 s (bands at 140 k-points) to 98 s (bands at 160 k-points) on 16 vCPUs, summing to 8.7 min.", "BoltzTraP2, band interpolation and Boltzmann transport, 3 runs (16 atoms): from 8 s (29 bands, 60 irreducible k-points) to 13 s (28 bands, 280 irreducible k-points) on 4 vCPUs (Intel Xeon), summing to 33 s.", "Together these used 2.3 vCPU-hours."]}}